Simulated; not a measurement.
{"film": "NbSi2", "face": "NbSi₂(10-12)", "precursor": "NbI5", "co_reactants": ["SiH4", "H2"], "about": "A calculated cycle of thermal atomic layer deposition (ALD), in growth on one face of the film itself, so it says nothing of nucleation on another material. Its values are calculated, and use a measurement only where they say so. The precursor and the process may never have been tried, and volatility wasn't calculated. * marks an adsorbed species, (g) a gas and (s) a solid. Formulas show which atoms are joined, and no multiple bonds.", "caveat": "In rev-vdW-DF2's tests of this slab with Cl, CO and an adatom, a finer k-mesh than the energies' moved an energy of adsorption by up to 0.006 eV (0.5%), a wider cell (where the site was the same) by 0.01 eV (1.0%), and more held layers by 0.03 eV (2.5%), where the percentages are of those energies' mean size.", "series": ["Thermal ALD on NbSi₂(10-12) with SiH4 and then H2, in which the metal's precursor changes", "Thermal ALD on NbSi₂(10-12) from NbI5, in which the co-reactant changes", "Thermal ALD from NbI5 and SiH4 and then H2, in which the film or its face changes"], "conditions": "NbI5 at 10 Pa for 2 s, then SiH4 at 100 Pa for 10 s, then H2 at 100 Pa for 10 s, each followed by 5 s in vacuum.", "method": {"slab": "The slab was cut from the crystal at rev-vdW-DF2's lattice (a = 4.810, c = 6.607 Å), and is 7.6 Å thick, with its lowest 52% of atoms held and Si outermost. In rev-vdW-DF2 it had the lowest surface energy, by only 1 to 3%, of 24 endings of 6 low-index faces that aren't polar, each in its smallest cell, at chemical potentials midway between those of the film's equilibria with its two neighbouring solids.", "dft": "Plane-wave PAW DFT in our DFT code. Each adsorbed fragment and each step was calculated alone on a slab about 11 to 14 Å wide. Learned potentials proposed poses and paths, and rev-vdW-DF2 gave the structures and the adsorbates' harmonic vibrations. r²SCAN+rVV10, optB88-vdW and RPBE are single points on those. optB88-vdW is close kin to rev-vdW-DF2, so their agreement shows little. RPBE has no dispersion, and can leave a molecule unbound on those structures, which acts as a false barrier to its landing, so its kinetics means little for bulky precursors.", "network": "The steps were listed by rule: the loss of each ligand, the scissions of small fragments, chosen transfers of H and of ligands, and the ways to volatile products. A step outside that list may be faster. A metal complex or silane that any of our cycles doses is taken only in the pose in which it lands, even where a step makes it on the face. Some have a form that is lower by 0.2 to about 2 eV, so such a step can be far too slow.", "rates": "Harmonic transition-state theory, on the adsorbates' own modes less a saddle's lowest, with those under 50 cm⁻¹ raised to that, and ideal gases with their full entropy. There's no tunnelling, and equivalent paths count once. Diffusion and a molecule's landing in its adsorbed state are assumed to have no barrier. An atom joins or leaves a solid, with no barrier, as a bare adatom. On a flat face a lone one usually lies well above the solid, so the last ligand may leave more easily at a real step or island. A metal atom can also do so with one of the face's O, as at a kink, and in a further run with one halogen. Either can give etching, which may or may not be real. Where DFT's layers of a compound film's own elements, or of Al or Zn, gather into islands, atoms also pass straight between those and the solids, which can speed etching as well as growth, though a step's values are a lone adatom's. Other atoms first have to leave theirs.", "simulation": "Our own mean-field rate equations, with 15 sites a nm² and nothing fitted to measurements, ran from the clean face for up to 100 cycles. Residues can go on building up for thousands, so even a growth that isn't marked as still changing may later fall, or stop. By-products never return, one with a metal, Si or B but no C or H leaves no faster than its vapour pressure in that functional allows (where it isn't also a reactant, and the calculated solids and 100 Pa of O2 can make it up; RPBE's is often many powers of ten above the others', and can give false etching), and the face keeps its structure. In a cycle, residues stay on top and block the face, and a solid that their chemical potentials favour is only noted. The precursor was also run by itself, on the steps that all its cycles on this face share, and once more with its metal's carbides, nitrides, oxides and phosphides free to grow and one atomic layer of the film within reach. Any carbon of its own can also become graphite, with no barrier, in a third such run, and in no other. In those three its own O, and its N except on a nitride, are crowded as its other fragments are. No other solid has a surface of its own, so the model can miss the growth of an oxide that ends a real window. The cycles ended sooner only where they repeated exactly, or were very slow to integrate. Any others are marked as still changing if their deposit varied by over 5% plus 0.005 atoms a nm² in the last 30, unless they swing. A swing's mean can depend on the time steps. The metal and each calculated compound of the film's two elements can grow, with no barrier to nucleation or to mixing, though a bare metal atom reaches a compound only through its pure solid, and one atomic layer of the earlier film can react in each cycle, or in the whole of a reactant's run by itself. Many windows rest on that depth. Si or B that nothing takes up stays adsorbed, so its dose limits itself by assumption. Bare foreign adatoms that are under 1e-20 a site name no solid, unless the face also holds islands of them, or bare carbon chains.", "crowding": "A fragment's binding weakens as in DFT's layers of it, or of one with the same two or more atoms other than H, and steeply beyond the densest, which a small cell can make too sharp for a large ligand. Any other, and NH3, is raised by the layer's spreading pressure times its van der Waals footprint, and if it's volatile by at most its binding. Any attraction in DFT's layers is left out, unless single atoms gather into islands. A gas with a calculated vapour pressure counts as volatile above 1e-4 Pa, a sharp switch that can itself start or stop the growth. Only this cycle's own layers lend their curves, so another cycle on this face may crowd the same fragment differently. A molecule that may lie on top of the layer takes almost no room, so one that evaporates slowly can pile up past a layer. A metal complex's saddle is raised as its reactants are, and any other by the mean of its two sides. There are no hydrogen bonds between unlike species, so NH3 and H2O are hindered too much. In 5678 of our rev-vdW-DF2 calculations of a fragment or a saddle in a layer of another, made after this rule was chosen, the mean rise was 0.52 eV, and 0.80 eV by this rule, whose mean error was 0.50 eV (77% of the rises' mean size). 40% of those layers were of O, CO, Cl or F, and 75% on pure metals. A full layer can jam, since a step's products need their whole size in it, which can give a false lack of growth. Growth can be very sensitive to those sizes: making one residue 7% smaller cut one cycle's a hundredfold, and giving fragments that differ only in H their own sizes, in place of one, moved some onsets by over 200 K, in several functionals alike. The model also assumes that H crowds only H, that bare metal atoms crowd only each other, that a co-reactant's own O, N, halogen, Si, B, Al or Zn species crowd only each other (but for O beside a halide or oxide precursor), and that all the rest crowd each other. In DFT's layers those groups do crowd each other. The assumption stands in for a real layer's defects and for reactions on top of it, so the groups' amounts can add up to more than a real face holds. One further run has a single group."}, "checks_against_measurements": ["This model missed our pass mark against published processes (70% of each outcome right, and temperatures within 50 K, better than guessing their median and 75% in order). So did an earlier version, whose cases guided its changes. It ran at its own doses, on flat faces, and is fitted to no case, but wasn't built blind to any. Growth counted, self-limited or not, at any temperature that the paper tried, unless one foreign solid stayed favoured. The figures are rev-vdW-DF2's. Its new cases are too few for a pass. Of 6 processes that grew the metal, it grew it in 3, but all of those are just old cases with one more dose. In 6 that grew an oxide or a nitride, it grew no metal, but nothing else either. For 7 precursors, its temperatures of decomposition were a mean 219 K from the published ones (42% of the absolute temperature; +162 K with its sign), or 120 K (23%; +40 K) if their carbon can become graphite, against 85 K for guessing their median. Many of the published ones are only upper bounds, and one is disputed. On the old cases, which are no test of the changes, it grew the metal in 19 of the 24 that did (RPBE in 4, and rev-vdW-DF2 in 2 if every adsorbate crowds every other), and wrongly in 3 of the 11 that didn't. It was off by 78 K (16%; +58 K) in 18 lowest reported temperatures of growth, against 47 K for guessing, and by 267 K (50%; +255 K) in 8 of decomposition, or 126 K (24%; +37 K) with graphite, against 86 K. Temperatures outside 50 to 650 °C count as those ends, and without graphite 9 of the 15 precursors didn't decompose below 650 °C. Most of the processes that grew the metal burn the ligands of Ru, Rh or Ir, and none confirms the model's growth from a chloride, or of a silicide or an aluminide.", "Against the tabulated enthalpies of 26 whole reactions of 12 precursors (halides, carbonyls and RuO₄), for each molecule of precursor, the mean absolute error was 1.57 eV (47% of the mean size) in rev-vdW-DF2, 1.59 (47%) in r²SCAN+rVV10, 1.94 (57%) in optB88-vdW and 1.76 (52%) in RPBE. Every one was too far uphill in every method, so the methods' spread doesn't show this error. VASP repeated three of them in all but RPBE, and was a further 0.05 to 0.36 eV uphill (2% to 13% of the error). In rev-vdW-DF2, 93 differences between them of over 0.3 eV (5.1 on average) were 15% off, and 95% had the right sign. So rev-vdW-DF2 missed our pass mark (0.5 eV and 15%). For 3 that burn two precursors' ligands, the mean absolute error was 5.53 eV (8.9% of the mean size) in rev-vdW-DF2, 4.46 (7.1%) in r²SCAN+rVV10, 5.67 (9.1%) in optB88-vdW and 4.88 (7.8%) in RPBE. So rev-vdW-DF2 missed our pass mark (the same).", "Against 15 barriers of small molecules on Ru, Rh, Ir and NiAl, derived from measurements (three are those of functionals that match molecular beams, one of them RPBE), the mean absolute error was 0.41 eV (46% of the mean size) in rev-vdW-DF2, 0.50 (55%) in r²SCAN+rVV10, 0.35 (39%) in optB88-vdW and 0.16 (18%) in RPBE. On average rev-vdW-DF2 put the 7 from the gas 0.56 eV (77%) too low, the 5 splittings on the surface 0.29 eV (31%) too low and the 3 recombinations 0.28 eV (22%) too high. In rev-vdW-DF2, 29 differences between them of over 0.2 eV (0.87 on average) were 58% off, and 86% had the right sign. So rev-vdW-DF2 missed our pass mark (0.2 eV and 25%, with differences under 50% off and 85% right in sign). RPBE met it. Trends between faces are barely tested. No measured case had a halogen, a precursor or a large ligand, or was on Mo or a silicide.", "Against 9 binding energies of H, O and small molecules on Ru, Rh and Ir, derived from measurements, the mean absolute error was 0.33 eV (29% of the mean size) in rev-vdW-DF2, 0.49 (43%) in r²SCAN+rVV10, 0.33 (29%) in optB88-vdW and 0.29 (25%) in RPBE. In rev-vdW-DF2, all of them were too strong. RPBE's error is mostly that of NH₃ and two alkanes, which it binds too weakly or not at all. In rev-vdW-DF2, 7 differences between them of over 0.2 eV (0.61 on average) were 25% off, and 100% had the right sign. So rev-vdW-DF2 missed our pass mark (0.2 eV and 25%, with differences under 50% off and 85% right in sign). Trends between faces are barely tested. No measured case had a halogen, a precursor or a large ligand, or was on Mo or a compound."], "this_network": {"fragments": 26, "steps": {"with a saddle": 31, "with no saddle on their lowest proposed path": 2, "with an estimated top": 3}, "layers": 6}, "how_steps_are_given": "Each functional's list is the reaction energy and the barrier (electronic, in eV), and log10 of the rate constant per second at 200, 300 and 400 °C. All are for the bare face, and count from reactants that lie apart, so crowding changes them. A rate is the constant times each reactant's coverage, and a landing's is for one site at its dose's pressure. The bonds and the prefactor are rev-vdW-DF2's, and the prefactor goes with the electronic barrier at 300 °C. The lists of fastest steps rank only scissions, chosen transfers and desorption, and not additions or most other reverse steps, which may be faster.", "cycle": {"simulation": "rev-vdW-DF2's at 100 °C", "outcome": "self-limited growth", "its last cycle's balance for each Nb atom, to two figures, without traces but with side reactions, which an endless supply of gas can make huge": "1.4 NbI5(g) + 5.5 SiH4(g) → 0.0088 Nb5Si3(s) + 0.95 NbSi2(s) + 0.44 NbI4(g) + 0.64 SiHI3(g) + 0.52 SiH2I2(g) + 2.5 SiH3I(g) + 6.6 H2(g)", "doubt": "For its gases to leave at 100 °C, the model's crowding has to weaken their binding: NbI4's by at least 2.6 eV. On a real face they may stay, or react in another way.", "route": "One closed route along that cycle's net flows, for one unit of NbSi2. Others run beside it, so its net reaction needn't be the balance. On balance this route takes up no H2.", "net": {"reaction": "NbI5(g) + 17/3 SiH4(g) → NbSi2(s) + 2/3 SiHI3(g) + 3 SiH3I(g) + 13/2 H2(g)", "electronic energy, and free energy at 200, 300 and 400 °C with each gas at 1 bar, in eV": {"rev-vdW-DF2": [-2.05, -4.1, -4.49, -4.89], "r²SCAN+rVV10": [-2.0, -4.06, -4.45, -4.85], "optB88-vdW": [-1.38, -3.44, -3.83, -4.23], "RPBE": [-1.58, -3.64, -4.02, -4.42]}, "agreement": "The functionals agree on the sign at 300 °C, where they differ by up to 0.66 eV, or 16% of its mean size.", "by_other_methods": {"about": "Enthalpy at 298 K, partly from measurement. The gases and the solid's free atoms are in each method, in Gaussians, with rev-vdW-DF2's vibrations. The atoms condense by their elements' measured enthalpies of sublimation (CRC Handbook, 2000), and a compound forms from its elements in rev-vdW-DF2. It has no spin–orbit coupling, whose lowering of a heavy atom would put deposition further downhill. No rate or simulation uses it. Against the tabulated enthalpies of 12 reductions of gaseous halides and oxides by H₂, the mean absolute error was 0.46 eV (20% of the mean size) in ωB97M-V, 0.55 (23%) in ωB97M(2) and 0.35 (15%) in CCSD(T). So ωB97M-V missed our pass mark (0.5 eV and 15%). On the 26 reactions by which the slabs' methods were checked, the mean absolute error was 0.72 eV (21% of the mean size) in ωB97M-V, 0.85 (25%) in ωB97M(2) and 0.32 (9.4%) in CCSD(T). On the 3 that burn ligands, the mean absolute error was 1.68 eV (2.7% of the mean size) in ωB97M-V, 1.68 (2.7%) in ωB97M(2) and 0.32 (2.1%) in CCSD(T) (on the 1 that gave a value). No scored case had Rh or Ir.", "enthalpy_at_25_°C_eV": {"CCSD(T)": -2.96, "ωB97M-V": -3.54, "ωB97M(2)": -2.63}}}, "doses": [{"dose": "NbI5", "sum": "NbI5(g) + 2/3 SiH* → NbI3* + 2/3 SiHI3(g)", "steps": [{"step": "NbI5(g) → NbI5*", "rev-vdW-DF2": [-3.54, 0.0, 3.5, 3.4, 3.4], "r²SCAN+rVV10": [-3.62, 0.0, 3.5, 3.4, 3.4], "optB88-vdW": [-3.32, 0.0, 3.5, 3.4, 3.4], "RPBE": [-1.53, 0.0, 3.5, 3.4, 3.4]}, {"step": "NbI5* → NbI4* + I*, with no saddle by assumption", "note": "Many starts of NbI5* fell apart as they relaxed on the learned potential PET-MAD, so the simulation lets it split and rejoin with no saddle, beside any path that has one. DFT didn't test that.", "reaction_energy_eV": {"rev-vdW-DF2": -1.44, "r²SCAN+rVV10": -1.86, "optB88-vdW": -1.37, "RPBE": -1.25}}, {"step": "NbI4* → NbI3* + I*", "rev-vdW-DF2": [-0.39, 0.19, 10.5, 10.8, 11.1], "r²SCAN+rVV10": [-0.34, 0.26, 9.7, 10.2, 10.6], "optB88-vdW": [-0.45, 0.19, 10.5, 10.9, 11.1], "RPBE": [-0.63, 0.19, 10.4, 10.8, 11.1], "bonds_at_the_saddle": "Nb–I 3.90 Å", "log10_prefactor": 12.5}, {"step": "SiHI3* → SiHI3(g)", "times": "2/3", "rev-vdW-DF2": [1.69, 1.69, -0.2, 2.7, 4.8], "r²SCAN+rVV10": [1.69, 1.69, -0.2, 2.7, 4.8], "optB88-vdW": [1.58, 1.58, 0.9, 3.6, 5.6], "RPBE": [0.04, 0.04, 13.0, 13.1, 13.1], "log10_prefactor": 17.6}, {"step": "SiI2* + I* → SiI3*", "times": "2/3", "rev-vdW-DF2": [0.62, 0.68, 5.3, 6.6, 7.5], "r²SCAN+rVV10": [0.92, 0.98, 2.1, 4.0, 5.3], "optB88-vdW": [0.49, 0.56, 6.6, 7.7, 8.4], "RPBE": [0.54, 0.63, 5.9, 7.1, 7.9], "bonds_at_the_saddle": "I–Si 3.25 Å", "log10_prefactor": 12.6}, {"step": "SiH2I* → SiHI* + H*", "times": "2/3", "note": "In DFT further bonds parted beyond its top.", "rev-vdW-DF2": [-0.18, 0.2, 11.2, 11.5, 11.7], "r²SCAN+rVV10": [-0.26, 0.17, 11.5, 11.7, 11.9], "optB88-vdW": [-0.18, 0.24, 10.8, 11.1, 11.4], "RPBE": [-0.22, 0.15, 11.7, 11.9, 12.1], "bonds_at_the_saddle": "Si–H 1.96 Å", "log10_prefactor": 13.3}, {"step": "SiHI* → SiI* + H*", "times": "2/3", "rev-vdW-DF2": [-0.45, 0.02, 13.0, 13.1, 13.1], "r²SCAN+rVV10": [-0.53, 0.03, 13.0, 13.1, 13.1], "optB88-vdW": [-0.45, 0.04, 13.0, 13.0, 13.1], "RPBE": [-0.45, 0.02, 13.0, 13.1, 13.1], "bonds_at_the_saddle": "Si–H 1.94 Å", "log10_prefactor": 13.3}, {"step": "SiI3* + H* → SiHI3*", "times": "2/3", "note": "Its top isn't a converged saddle, but is held where a learned potential's was.", "rev-vdW-DF2": [0.34, 0.67, 5.3, 6.6, 7.5], "r²SCAN+rVV10": [0.3, 0.67, 5.3, 6.6, 7.5], "optB88-vdW": [0.39, 0.67, 5.4, 6.7, 7.5], "RPBE": [0.64, 0.88, 3.1, 4.8, 6.0], "log10_prefactor": 12.5}, {"step": "SiI* + I* → SiI2*", "times": "2/3", "rev-vdW-DF2": [0.95, 1.02, 2.0, 3.9, 5.3], "r²SCAN+rVV10": [0.89, 1.15, 0.7, 2.8, 4.3], "optB88-vdW": [0.92, 0.96, 2.7, 4.5, 5.8], "RPBE": [0.94, 0.99, 2.4, 4.2, 5.5], "bonds_at_the_saddle": "I–Si 2.88 Å", "log10_prefactor": 12.9}, {"step": "SiH* + H* → SiH2*", "times": "2/3", "rev-vdW-DF2": [0.38, 0.41, 8.9, 9.7, 10.3], "r²SCAN+rVV10": [0.47, 0.48, 8.0, 8.9, 9.6], "optB88-vdW": [0.39, 0.43, 8.8, 9.6, 10.2], "RPBE": [0.31, 0.39, 9.3, 10.0, 10.4], "bonds_at_the_saddle": "Si–H 1.97 Å", "log10_prefactor": 13.3}, {"step": "SiH2* + I* → SiH2I*", "times": "2/3", "rev-vdW-DF2": [0.51, 0.51, 6.9, 7.8, 8.5], "r²SCAN+rVV10": [0.59, 0.59, 6.1, 7.2, 7.9], "optB88-vdW": [0.49, 0.49, 7.1, 8.0, 8.6], "RPBE": [0.51, 0.51, 6.8, 7.8, 8.4], "bonds_at_the_saddle": "Si–I 3.24 Å", "log10_prefactor": 12.3}]}, {"dose": "SiH4", "sum": "NbI3* + 17/3 SiH4(g) → NbSi2(s) + 3 SiH3I(g) + 13/2 H2(g) + 2/3 SiH*", "steps": [{"step": "NbI3* → NbI2* + I*", "rev-vdW-DF2": [-0.28, 0.22, 10.3, 10.7, 11.0], "r²SCAN+rVV10": [-0.14, 0.41, 8.3, 9.1, 9.6], "optB88-vdW": [-0.19, 0.25, 10.0, 10.5, 10.8], "RPBE": [0.03, 0.17, 10.8, 11.1, 11.3], "bonds_at_the_saddle": "Nb–I 3.44 Å", "log10_prefactor": 12.6}, {"step": "NbI2* → NbI* + I*", "rev-vdW-DF2": [0.16, 0.41, 8.4, 9.2, 9.7], "r²SCAN+rVV10": [0.03, 0.34, 9.2, 9.8, 10.2], "optB88-vdW": [0.14, 0.37, 8.8, 9.5, 10.0], "RPBE": [-0.37, 0.0, 13.0, 13.1, 13.1], "bonds_at_the_saddle": "Nb–I 3.42 Å", "log10_prefactor": 12.8}, {"step": "SiH4(g) → SiH4*", "times": "17/3", "rev-vdW-DF2": [-0.85, 0.0, 5.2, 5.1, 5.1], "r²SCAN+rVV10": [-0.91, 0.0, 5.2, 5.1, 5.1], "optB88-vdW": [-0.69, 0.0, 5.2, 5.1, 5.1], "RPBE": [-0.22, 0.0, 4.1, 3.8, 3.6]}, {"step": "NbI* → Nb* + I*", "rev-vdW-DF2": [0.63, 0.78, 4.1, 5.5, 6.5], "r²SCAN+rVV10": [0.43, 0.81, 3.8, 5.3, 6.3], "optB88-vdW": [0.68, 0.83, 3.6, 5.1, 6.2], "RPBE": [0.87, 0.96, 2.1, 3.9, 5.2], "bonds_at_the_saddle": "Nb–I 3.80 Å", "log10_prefactor": 12.4}, {"step": "SiH4* → SiH3* + H*", "times": "17/3", "rev-vdW-DF2": [-0.51, 0.03, 13.0, 13.1, 13.1], "r²SCAN+rVV10": [-0.61, 0.04, 13.0, 13.1, 13.1], "optB88-vdW": [-0.59, 0.05, 13.0, 13.0, 13.1], "RPBE": [-0.5, 0.04, 13.0, 13.1, 13.1], "bonds_at_the_saddle": "Si–H 1.98 Å", "log10_prefactor": 13.3}, {"step": "SiH3* → SiH2* + H*", "times": "17/3", "rev-vdW-DF2": [-0.4, 0.15, 12.4, 12.5, 12.6], "r²SCAN+rVV10": [-0.42, 0.2, 11.9, 12.1, 12.3], "optB88-vdW": [-0.23, 0.34, 10.4, 10.9, 11.2], "RPBE": [-0.38, 0.17, 12.2, 12.3, 12.5], "bonds_at_the_saddle": "Si–H 2.27 Å", "log10_prefactor": 13.9}, {"step": "SiH2* → SiH* + H*", "times": "8/3", "rev-vdW-DF2": [-0.38, 0.03, 13.0, 13.1, 13.1], "r²SCAN+rVV10": [-0.47, 0.01, 13.0, 13.1, 13.1], "optB88-vdW": [-0.39, 0.04, 13.0, 13.1, 13.1], "RPBE": [-0.31, 0.08, 12.7, 12.8, 12.8], "bonds_at_the_saddle": "Si–H 1.97 Å", "log10_prefactor": 13.3}, {"step": "SiH* → Si* + H*", "times": "2", "rev-vdW-DF2": [0.01, 0.75, 6.1, 7.4, 8.3], "r²SCAN+rVV10": [0.0, 0.91, 4.4, 6.0, 7.1], "optB88-vdW": [-0.05, 0.79, 5.7, 7.1, 8.1], "RPBE": [0.01, 0.77, 5.9, 7.2, 8.2], "bonds_at_the_saddle": "Si–H 1.95 Å", "log10_prefactor": 14.0}, {"step": "SiH2* + H* + I* → SiH3I*, with no saddle by assumption", "times": "3", "note": "Many starts of SiH3I* fell apart as they relaxed on the learned potential PET-MAD, so the simulation lets it split and rejoin with no saddle, beside any path that has one. DFT didn't test that.", "reaction_energy_eV": {"rev-vdW-DF2": 1.84, "r²SCAN+rVV10": 1.97, "optB88-vdW": 1.58, "RPBE": 1.59}}, {"step": "SiH3I* → SiH3I(g)", "times": "3", "rev-vdW-DF2": [0.51, 0.51, 10.7, 11.5, 12.0], "r²SCAN+rVV10": [0.53, 0.53, 10.6, 11.4, 11.9], "optB88-vdW": [0.53, 0.53, 10.6, 11.3, 11.9], "RPBE": [-0.2, 0.0, 13.0, 13.1, 13.1], "log10_prefactor": 16.0}, {"step": "2 H* → H2*", "times": "13/2", "note": "Its top is the highest of several saddles.", "rev-vdW-DF2": [0.68, 1.35, -0.7, 1.9, 3.7], "r²SCAN+rVV10": [0.78, 1.51, -2.5, 0.4, 2.5], "optB88-vdW": [0.68, 1.31, -0.3, 2.2, 4.0], "RPBE": [0.61, 1.27, 0.1, 2.6, 4.3], "bonds_at_the_saddle": "H–H 0.77 Å", "log10_prefactor": 13.7}, {"step": "H2* → H2(g)", "times": "13/2", "rev-vdW-DF2": [0.23, 0.23, 13.0, 13.1, 13.1], "r²SCAN+rVV10": [0.3, 0.3, 12.4, 12.8, 13.1], "optB88-vdW": [0.16, 0.16, 13.0, 13.1, 13.1], "RPBE": [0.02, 0.02, 13.0, 13.1, 13.1], "log10_prefactor": 15.1}, {"step": "Nb* → Nb(s)", "reaction_energy_eV": {"rev-vdW-DF2": -0.3, "r²SCAN+rVV10": 0.05, "optB88-vdW": -0.34, "RPBE": -0.16}}, {"step": "1/2 Nb(s) + Si* → 1/2 NbSi2(s)", "times": "2", "reaction_energy_eV": {"rev-vdW-DF2": -0.68, "r²SCAN+rVV10": -0.78, "optB88-vdW": -0.56, "RPBE": -0.66}}]}]}, "competing_reactions": {"fastest_steps_of_each_reactant_and_ligand": {"NbI5*": [{"step": "NbI5* → NbI4* + I*", "note": "In DFT further bonds parted beyond its top.", "rev-vdW-DF2": [-1.44, 0.07, 12.0, 12.1, 12.2], "r²SCAN+rVV10": [-1.86, 0.05, 12.1, 12.2, 12.3], "optB88-vdW": [-1.37, 0.08, 11.8, 12.0, 12.1], "RPBE": [-1.25, 0.29, 9.6, 10.2, 10.5], "bonds_at_the_saddle": "Nb–I 3.54 Å", "log10_prefactor": 12.7}, {"step": "NbI5* + Si* → NbI4* + SiI*", "note": "Its top isn't a converged saddle, but is held where a learned potential's was.", "rev-vdW-DF2": [-1.19, 0.6, 6.4, 7.5, 8.3], "r²SCAN+rVV10": [-1.6, 0.66, 5.7, 7.0, 7.8], "optB88-vdW": [-1.08, 0.6, 6.4, 7.5, 8.3], "RPBE": [-1.1, 0.83, 3.9, 5.5, 6.5], "log10_prefactor": 12.8}, {"step": "NbI5* + SiH3* → NbI4* + SiH3I*", "note": "Its top isn't a converged saddle, but is held where a learned potential's was.", "rev-vdW-DF2": [0.0, 0.83, 4.0, 5.5, 6.6], "r²SCAN+rVV10": [-0.31, 0.84, 3.9, 5.4, 6.5], "optB88-vdW": [-0.02, 0.94, 2.9, 4.6, 5.8], "RPBE": [-0.04, 1.16, 0.5, 2.6, 4.1], "log10_prefactor": 12.8}, {"step": "NbI5* → NbI5(g)", "rev-vdW-DF2": [3.54, 3.54, -18.7, -12.3, -7.9], "r²SCAN+rVV10": [3.62, 3.62, -19.5, -13.0, -8.4], "optB88-vdW": [3.32, 3.32, -16.3, -10.4, -6.2], "RPBE": [1.53, 1.53, 2.8, 5.4, 7.2], "log10_prefactor": 18.8}], "SiH4*": [{"step": "SiH4* → SiH3* + H*", "values": "as above"}, {"step": "SiH4* → SiH4(g)", "rev-vdW-DF2": [0.85, 0.85, 7.3, 8.8, 9.9], "r²SCAN+rVV10": [0.91, 0.91, 6.7, 8.3, 9.4], "optB88-vdW": [0.69, 0.69, 9.1, 10.3, 11.1], "RPBE": [0.22, 0.22, 13.0, 13.1, 13.1], "log10_prefactor": 16.3}, {"step": "SiH4* + I* → SiH3* + HI*", "rev-vdW-DF2": [1.25, -2.8, 0.1, 2.2], "r²SCAN+rVV10": [1.34, 1.81, -4.7, -1.5, 0.8], "optB88-vdW": [1.15, 1.61, -2.5, 0.3, 2.4], "RPBE": [1.13, 1.56, -2.0, 0.8, 2.7], "bonds_at_the_saddle": "Si–H 2.53 Å, H–I 1.90 Å", "log10_prefactor": 14.5}], "H2*": [{"step": "H2* → H2(g)", "values": "as above"}, {"step": "H2* → 2 H*", "note": "Its top is the highest of several saddles.", "rev-vdW-DF2": [-0.68, 0.67, 6.6, 7.8, 8.7], "r²SCAN+rVV10": [-0.78, 0.73, 6.0, 7.3, 8.3], "optB88-vdW": [-0.68, 0.63, 7.0, 8.2, 9.1], "RPBE": [-0.61, 0.65, 6.8, 8.0, 8.9], "bonds_at_the_saddle": "H–H 0.77 Å", "log10_prefactor": 13.7}, {"step": "H2* + I* → HI* + H*", "rev-vdW-DF2": [1.09, 1.43, -1.1, 1.4, 3.2], "r²SCAN+rVV10": [1.16, 1.5, -1.9, 0.8, 2.7], "optB88-vdW": [1.05, 1.41, -0.9, 1.6, 3.4], "RPBE": [1.01, 1.46, -1.4, 1.1, 3.0], "bonds_at_the_saddle": "H–H 1.44 Å, H–I 1.74 Å", "log10_prefactor": 14.0}]}, "the_precursor_alone": {"about": "One dose and purge of the precursor on the clean face at 400 °C, in rev-vdW-DF2's simulation.", "gases_given_off_less_taken_up_per_nm2": {"NbI4(g)": 940, "NbI5(g)": -940, "I(g)": 870, "SiI4(g)": 10, "I2(g)": 0.17}, "left_on_each_nm2": {"I*": 5.4}, "doubt": "For its gases to leave at 400 °C, the model's crowding has to weaken their binding: NbI4's by at least 1.5 eV. On a real face they may stay, or react in another way.", "one_of_its_routes": "NbI5(g) → NbI4(g) + I(g)", "steps": [{"step": "NbI5(g) → NbI5*", "values": "as above"}, {"step": "NbI5* → NbI4* + I*, with no saddle by assumption", "values": "as above"}, {"step": "NbI4* → NbI4(g)", "rev-vdW-DF2": [4.17, 4.17, -25.0, -17.5, -12.2], "r²SCAN+rVV10": [4.41, 4.41, -27.6, -19.6, -14.0], "optB88-vdW": [3.91, 3.91, -22.3, -15.2, -10.3], "RPBE": [2.09, 2.09, -2.8, 0.8, 3.4], "log10_prefactor": 19.2}, {"step": "I* → I(g)", "rev-vdW-DF2": [2.82, 2.82, -15.5, -10.4, -6.7], "r²SCAN+rVV10": [2.89, 2.89, -16.3, -11.0, -7.3], "optB88-vdW": [2.77, 2.77, -15.0, -9.9, -6.4], "RPBE": [2.25, 2.25, -9.5, -5.4, -2.5], "log10_prefactor": 14.4}]}, "by_thermodynamics": {"about": "Each reactant's most favourable overall reaction by itself or with the film, whatever its rate, among the calculated solids and this network's gases, by rev-vdW-DF2's free energy at 300 °C.", "NbI5": {"reaction": "1.321 NbSi2(s) + NbI5(g) → 0.4643 Nb5Si3(s) + 5/4 SiI4(g)", "electronic energy, and free energy at 200, 300 and 400 °C with each gas at 1 bar, in eV": {"rev-vdW-DF2": [-0.12, -0.29, -0.32, -0.35], "r²SCAN+rVV10": [-0.27, -0.43, -0.46, -0.5], "optB88-vdW": [-0.13, -0.3, -0.33, -0.36], "RPBE": [-0.25, -0.42, -0.45, -0.48]}, "agreement": "The functionals agree on the sign at 300 °C, where they differ by up to 0.14 eV, or 36% of its mean size."}, "SiH4": {"reaction": "SiH4(g) → Si(s) + 2 H2(g)", "electronic energy, and free energy at 200, 300 and 400 °C with each gas at 1 bar, in eV": {"rev-vdW-DF2": [-0.24, -0.74, -0.84, -0.94], "r²SCAN+rVV10": [-0.18, -0.69, -0.78, -0.88], "optB88-vdW": [-0.2, -0.7, -0.8, -0.9], "RPBE": [0.0, -0.51, -0.6, -0.7]}, "agreement": "The functionals agree on the sign at 300 °C, where they differ by up to 0.24 eV, or 32% of its mean size."}, "H2": "none"}, "decomposition_in_the_gas": {"method": "Single points in Gaussian bases in our DFT code, on PBE0-D3(BJ) structures, for the single steps that a search with the learned potential OrbMol-v2 found likeliest. Saddles have transition-state theory's rates, and bonds that break without one a ceiling, from rejoining at every collision. The rates are for 10 Pa of the vapour in 100 Pa of N2, and are forward ones alone, so less is lost where the products rejoin. Surfaces, chains and routes of several steps aren't counted, and can be far faster. Against 5 measured rates of silanes' and aluminium alkyls' eliminations at high pressure, the rates were off by a mean factor of 18.1 in ωB97M-V, 19.8 in PBE0-D3(BJ) and 86.0 in r²SCAN-D4. As free-energy barriers, in ωB97M-V, 8 differences between them of over 0.2 eV (0.68 on average) were 29% off, and 100% had the right sign. So ωB97M-V missed our pass mark (tenfold, with differences under 50% off and 85% right in sign). No transition metal's rate was checked, nor the slowing at low pressure. These rates aren't in the simulation.", "NbI5": {"fastest_at_400_°C": "NbI5 → NbI4 + I", "doubts": ["Some of these results are doubtful; see the notes after them."], "log10 of a ceiling on the calculated channels' forward rate per second at 200, 300 and 400 °C": {"ωB97M-V": [3.8, 4.8, 5.5], "PBE0-D3(BJ)": [0.9, 2.7, 3.9], "r²SCAN-D4": [0.4, 2.3, 3.6], "ωB97M(2)": [0.5, 2.4, 3.6], "CCSD(T)": [1.1, 2.9, 4.0]}, "notes_on_the_results": {"doubts": ["ωB97M-V's energy of NbI5 → NbI4 + I is 37 kJ/mol below CCSD(T)'s 159 (both electronic), so the main value is unsure."]}}, "SiH4": {"fastest_at_400_°C": "SiH4 → SiH2 + H2", "doubts": ["This molecule is one of the check's. At 837 °C and high pressure, ωB97M-V's rate for single molecules is 7.4 times too slow."], "log10 of the calculated channels' forward rate per second at 200, 300 and 400 °C": {"ωB97M-V": [-13.9, -9.4, -6.3], "PBE0-D3(BJ)": [-14.8, -10.2, -6.9], "r²SCAN-D4": [-15.2, -10.5, -7.2], "ωB97M(2)": [-14.9, -10.2, -7.0], "CCSD(T)": [-14.4, -9.8, -6.7]}}, "H2": {"fastest_at_400_°C": "H2 → 2 H", "log10 of a ceiling on the calculated channels' forward rate per second at 200, 300 and 400 °C": {"ωB97M-V": [-39.8, -31.6, -25.8], "PBE0-D3(BJ)": [-38.0, -30.1, -24.5], "r²SCAN-D4": [-39.4, -31.3, -25.6], "ωB97M(2)": [-39.8, -31.6, -25.8], "CCSD(T)": [-40.2, -31.9, -26.1]}}}}, "simulated_growth": {"about": "Simulated every 25 °C. Growth is the metal's atoms a nm² in the last cycle, and counts from 0.15. It's unlimited, as in chemical vapour deposition, if it's over 30 or if a dose of the precursor by itself still deposits over a quarter as much after 200 to 1,900 s of it, on the shared steps, which lack any traps or routes that this cycle's add. That deposit may then still be changing, by tenfold or more. What one reactant deposits otherwise is named at about that share, and etching is a net loss of the metal. Such rates assume an endless supply of gas. Self-limited growth needn't be saturated, since the cycle may clear the residues that stop a reactant by itself. A window is where growth is self-limited, the metal's share of the deposit is within 9 at.% of the film's, the precursor doesn't go on depositing with its residues, and no foreign solid is named. One is named only if it's favoured at the end of every dose (in unlimited growth, of the precursor's), among the elements and the incomplete set of compounds, nearly all binary, that were calculated. The face also has to hold over one atom a nm² of each of its foreign elements, even if only in whole ligands, so a solid may be favoured within a window too. Of several, the one that gains most for each of its atoms is named, though another may be more stable. All four functionals put every checked deposition from a halide, a carbonyl or RuO4 too far uphill, by about half of its enthalpy's mean size, so a lack of growth, or etching, may be false even where they agree.", "doubt": "NbI4 leaves as fast as its vapour pressure in the model allows at 75 to 150 °C in rev-vdW-DF2; 75 to 125 °C in r²SCAN+rVV10; 125 to 200 °C in optB88-vdW. That rate is an upper bound, and the pressure can be several powers of ten off, so any etching, onset or end of growth there is unsure. In rev-vdW-DF2 NbI5's dose is over 10,000 times its vapour pressure at 50 to 75 °C, so it would probably just condense there. The model doesn't let it, so any growth there may be false. At 50 °C in r²SCAN+rVV10, where no growth is given, Nb starts to deposit within 200 more cycles, though perhaps not as the pure film. A functional was run so long at one temperature at most, so growth may start late at others too. In rev-vdW-DF2 at 150 to 400 °C a dose converts or removes nearly all of the main solid in the one layer within reach, so with a deeper reach it might go on. Near or below the simulated amounts of H*, I* and Si*, DFT's layers rebuild the face or react, so their saturation is unsure, and a real face may go on reacting. Whether rev-vdW-DF2 has a window rests on which adsorbates are assumed to crowd each other.", "rev-vdW-DF2": {"outcomes": {"50 °C": "self-limited growth, off the film's composition", "75 to 125 °C": "self-limited growth", "150 to 650 °C": "etching; a dose converts or removes nearly all of the main solid within reach, so the amounts may depend on that assumed depth"}, "°C": [100, 150, 200, 250, 300, 350, 400], "Nb in a cycle": [2.2, -5.0, -5.0, -5.0, -5.0, -5.0, -5.0], "Si in a cycle": [4.2, -10, -10, -10, -10, -10, -10], "Nb from the precursor alone": ["etches all within reach", "etches all within reach", "etches all within reach", "etches all within reach", "etches all within reach", "etches all within reach", "etches all within reach"]}, "r²SCAN+rVV10": {"outcomes": {"50 °C": "no growth of NbSi2, with solid NbH2 (which is unstable to its elements at 300 °C, and so stands for an impure film) favoured", "75 to 100 °C": "self-limited growth, off the film's composition", "125 to 650 °C": "etching; a dose converts or removes nearly all of the main solid within reach, so the amounts may depend on that assumed depth"}, "°C": [100, 150, 200, 250, 300, 350, 400], "Nb in a cycle": [0.63, -0.93, -5.0, -5.0, -5.0, -5.0, -5.0], "Si in a cycle": [0.38, -1.9, -10, -10, -10, -10, -10], "Nb from the precursor alone": [0, "etches all within reach", "etches all within reach", "etches all within reach", "etches all within reach", "etches all within reach", "etches all within reach"], "at_50_°C_where_the_cycles_give_no_growth": {"left_on_each_nm2": {"H*": 12, "Nb*": 6.4, "NbI3*": 2.0, "NbI*": 0.76}, "Nb in a cycle, as the mean of the last 20 of 200 more": 0.21, "most_limiting_step": "2 H* → H2*, in the dose and purge of SiH4. Its barrier on the bare face is 1.51 eV. Made ten times faster both ways, it raises the growth a few cycles later from 0.00071 to 0.021, the most of 9 tried that pile up no residue. Over the last 20 of 200 more cycles the mean growth is 0.37 with that haste, and 0.21 without."}}, "optB88-vdW": {"outcomes": {"50 to 75 °C": "self-limited growth, off the film's composition", "175 °C": "self-limited growth; a dose converts or removes nearly all of the main solid within reach, so the amounts may depend on that assumed depth", "200 to 650 °C": "etching; a dose converts or removes nearly all of the main solid within reach, so the amounts may depend on that assumed depth"}, "°C": [100, 150, 200, 250, 300, 350, 400], "Nb in a cycle": [2.0, 4.3, -5.0, -5.0, -5.0, -5.0, -5.0], "Si in a cycle": [3.8, 8.7, -10, -10, -10, -10, -10], "Nb from the precursor alone": [0, "etches all within reach", "etches all within reach", "etches all within reach", "etches all within reach", "etches all within reach", "etches all within reach"]}, "RPBE": {"outcomes": {"50 °C": "etching", "75 to 650 °C": "etching; a dose converts or removes nearly all of the main solid within reach, so the amounts may depend on that assumed depth"}, "°C": [100, 150, 200, 250, 300, 350, 400], "Nb in a cycle": [-2.7, -5.0, -5.0, -5.0, -5.0, -5.0, -5.0], "Si in a cycle": [-5.4, -10, -10, -10, -10, -10, -10], "Nb from the precursor alone": ["etches all within reach", "etches all within reach", "etches all within reach", "etches all within reach", "etches all within reach", "etches all within reach", "etches all within reach"]}, "rev-vdW-DF2, if every adsorbate crowds every other": {"50 to 100 °C": "no growth of NbSi2", "125 °C": "no growth of NbSi2, with solid NbI4 favoured", "150 to 200 °C": "no growth of NbSi2", "225 to 250 °C": "no growth of NbSi2; a dose converts or removes nearly all of the main solid within reach, so the amounts may depend on that assumed depth", "275 to 450 °C": "etching; a dose converts or removes nearly all of the main solid within reach, so the amounts may depend on that assumed depth", "475 to 650 °C": "no growth of NbSi2"}, "rev-vdW-DF2, if a metal atom can join or leave the film with one halogen, as at a kink": {"50 to 75 °C": "self-limited growth, off the film's composition", "100 to 125 °C": "self-limited growth; a dose converts or removes nearly all of the main solid within reach, so the amounts may depend on that assumed depth", "150 to 650 °C": "etching; a dose converts or removes nearly all of the main solid within reach, so the amounts may depend on that assumed depth"}}, "one_simulated_cycle": {"about": "Cycle 6 of rev-vdW-DF2's simulation at 100 °C, on each nm². Only the largest amounts are given.", "doses": [{"dose": "NbI5", "gases_given_off_less_taken_up": {"NbI5(g)": -3.1, "SiHI3(g)": 1.4, "NbI4(g)": 0.95, "SiH2I2(g)": 0.47, "H2(g)": 0.28, "SiI4(g)": 0.027, "SiH4(g)": 0.014}, "left_after_its_purge": {"SiI*": 6.0, "H*": 3.9, "NbI3*": 2.4, "I*": 0.058}, "change_in_solids": {"NbSi2(s)": -3.4, "Nb5Si3(s)": 0.85, "Nb3Si2(s)": 0.05}}, {"dose": "SiH4", "gases_given_off_less_taken_up": {"H2(g)": 14, "SiH4(g)": -12, "SiH3I(g)": 5.3, "SiH2I2(g)": 0.65}, "left_after_its_purge": {"H*": 4.1, "SiH*": 3.5, "I*": 2.2, "NbI3*": 0.91, "NbI2*": 0.55, "SiI*": 0.53}, "change_in_solids": {"NbSi2(s)": 5.3, "Nb5Si3(s)": -0.85, "Nb3Si2(s)": -0.051}}, {"dose": "H2", "gases_given_off_less_taken_up": {"H2(g)": 0.37, "SiH4(g)": 0.0059}, "left_after_its_purge": {"H*": 4.0, "I*": 2.9, "SiH*": 2.8, "SiI*": 0.72, "NbI3*": 0.7, "NbI2*": 0.46}, "change_in_solids": {"NbSi2(s)": 0.14, "Nb5Si3(s)": 0.028}}]}, "simulated_window_up_to_400_°C": {"rev-vdW-DF2": "75 to 125 °C", "r²SCAN+rVV10": "none", "optB88-vdW": "100 to 175 °C", "RPBE": "none", "agreement": "The functionals disagree on whether there is one.", "rev-vdW-DF2, if every adsorbate crowds every other": "none", "rev-vdW-DF2, if a metal atom can join or leave the film with one halogen, as at a kink": "100 to 125 °C", "caveat": "Within rev-vdW-DF2's window, a long dose of the precursor by itself favours solid NbI4. It might go on decomposing on that solid, which the model can't show, so a real window may end far lower.", "self-limited growth, without the window's other conditions": {"rev-vdW-DF2": "50 to 125 °C", "r²SCAN+rVV10": "75 to 100 °C", "optB88-vdW": "50 to 175 °C", "RPBE": "none"}}}